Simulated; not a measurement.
{"formula": "Fe7GaAl4", "space_group": "P-3m1", "property": "relaxed structure and formation energy", "method": {"name": "r²SCAN", "program": "dft", "known_error": "On magnetic metals in our tests, it missed measured formation enthalpies by 0.08 eV per atom and volumes by 2% on average. Its competing phases and elements may have used any of our builds. Put on one zero, their energies agreed within 0.13 meV per atom in nine of ten, but about one magnetic run in fifty ended in another state."}, "notes": ["A learned potential took the relaxation's first steps, and DFT finished it. No distortion of lower symmetry was looked for, except any that an order of spins or orbitals brings, so the crystal may be unstable against one.", "The hull is built from a list of measured and predicted phases of these elements, in the same method. Most of those were relaxed by a learned potential and then loosely by DFT, which in a few left the potential's cell as it was.", "In our tests the cohesive energies of 22 transition metals missed by 0.4 eV per atom on average, and a compound carries its elements' errors in proportion.", "The states at the Fermi level are averaged over about 0.1 eV.", "A label such as Fe1 counts that element's sites, in the structure's order.", "The formation energy is relative to ferromagnetic bcc Fe, α-Ga and fcc Al.", "Our list of phases has no other structure of this formula, so none was compared.", "r²SCAN puts the magnetic metals Cr, Fe and Co too low in energy beside many of their compounds, so one that has been made can seem unstable, most of all where that element is among its competing phases. In our tests, the formation energies of CoSb, Co₂P, Zr₂Co, HfCo₂, FeGe, FeSi and Cr₃Si lay about 0.1 to 0.2 eV per atom above measured ones, but those of Pt's alloys with Cr or Fe (CrPt₃, FePt, FePt₃ and Fe₃Pt) lay about as far below.", "r²SCAN can give a metal moments that are too large, or that the real one lacks, and can choose the wrong order."], "caution": "Some of these results are doubtful; see the notes after them.", "values": {"formation_energy_eV_per_atom": -0.174, "energy_above_hull_meV_per_atom": 45, "cohesive_energy_eV_per_atom": 4.33, "band_gap_eV": 0.0, "states_at_fermi_level_per_eV_per_atom": 0.47, "unenhanced_sommerfeld_coefficient_mJ_per_K2_per_mol_of_atoms": 1.11, "density_g_per_cm3": 6.23, "volume_Å3_per_atom": 12.62, "magnetic_order": "ferromagnetic", "kind_of_order_is_decided_in_this_method": true, "net_moment_μB_per_formula_unit": 16.87, "dimensions_of_bonding": 3, "is_polar": false, "nearest_neighbours_Å": {"Fe–Fe": 2.42, "Fe–Al": 2.49, "Fe–Ga": 2.51}, "neighbours": {"Fe1": "2 Fe at 2.42 Å and 6 Al at 2.52 Å", "Fe2": "4 Fe (1 at 2.42 and 3 at 2.45 Å), 6 Al (3 at 2.57 and 3 at 2.90 Å) and 1 Ga at 2.68 Å", "Fe3": "4 Fe (3 at 2.45 and 1 at 2.46 Å) and 7 Al (3 at 2.63, 1 at 2.66 and 3 at 2.82 Å)", "Fe4": "4 Fe (1 at 2.46 and 3 at 2.84 Å), 4 Al (1 at 2.49 and 3 at 2.57 Å) and 3 Ga at 2.51 Å", "Ga": "8 Fe (6 at 2.51 and 2 at 2.68 Å) and 6 Al at 2.95 Å", "Al1": "10 Fe (1 at 2.49, 6 at 2.57 and 3 at 2.82 Å), 1 Al at 2.59 Å and 3 Ga at 2.95 Å", "Al2": "10 Fe at 2.52 to 2.90 Å and 4 Al (1 at 2.59 and 3 at 2.86 Å)"}, "lowest_mixture_of_other_formulas": [{"formula": "Fe2Al", "space_group": "P-3m1", "share_of_atoms": 0.571, "formation_energy_eV_per_atom": -0.227, "structure_is_from": "Alexandria"}, {"formula": "Fe4GaAl3", "space_group": "Pmmm", "share_of_atoms": 0.381, "formation_energy_eV_per_atom": -0.222, "structure_is_from": "Alexandria"}, {"formula": "FeGa3", "space_group": "P4_2/mnm", "share_of_atoms": 0.048, "formation_energy_eV_per_atom": -0.103, "structure_is_from": "the Materials Project"}], "energy_above_that_mixture_meV_per_atom": 45}, "structure": {"cell": {"a": 4.139, "c": 10.208}, "sites": [["Fe", "1a", 0, 0, 0], ["Fe", "2c", 0, 0, 0.2373], ["Fe", "2d", "1/3", "2/3", 0.1836], ["Fe", "2d", "1/3", "2/3", 0.4247], ["Ga", "1b", 0, 0, 0.5], ["Al", "2d", "1/3", "2/3", 0.6689], ["Al", "2d", "1/3", "2/3", 0.923]], "relaxed_in": "r²SCAN", "before_relaxation": {"source": "a calculated one from the Alexandria database", "space_group": "P-3m1", "cell": {"a": 4.1, "c": 10.226}, "sites": [["Fe", "1a", 0, 0, 0], ["Fe", "2c", 0, 0, 0.2368], ["Fe", "2d", "1/3", "2/3", 0.1821], ["Fe", "2d", "1/3", "2/3", 0.4226], ["Ga", "1b", 0, 0, 0.5], ["Al", "2d", "1/3", "2/3", 0.6668], ["Al", "2d", "1/3", "2/3", 0.9238]]}}, "notes_on_the_results": {"notes": ["In its magnetic order, a distortion strains the crystal by up to 2.1% and shifts atoms by up to 0.01 Å, which is averaged out in the structure that is given.", "The search for the ground state has two passes, and its times and messages cover both. That descent is used where it ends clearly lower. The competing phases had no such descent, so a magnetic one may have a lower state too, which would raise the crystal against it.", "The filling of the orbitals can lower the symmetry, and so split sites and k-points that would be equivalent. The space group, polarity and names of k-points here are those of the structure with any slight distortion averaged out. To within 0.01 Å, the relaxed atoms themselves have the space group C2/m."]}, "run_times": {"relaxation_and_ground_state": ["The learned potential PET-OMat, first guess at the structure, which DFT may not use (12 atoms): 9 s on 4 vCPUs (AMD EPYC).", "r²SCAN single point, 8 runs: from 9 s (12 atoms, 72 k-points, spin-polarised) to 5.4 min (24 atoms, 288 k-points, spin-polarised) on 4 vCPUs, summing to 10 min.", "r²SCAN single point, 26 runs (spin-polarised, light settings): from 8 s (12 atoms, 400 k-points) to 54 s (48 atoms, 144 k-points) on 16 vCPUs, summing to 8.5 min.", "r²SCAN relaxation, 3 runs (spin-polarised): from 74 s (12 atoms, 243 k-points, 9 steps) to 2.8 min (24 atoms, 162 k-points, 7 steps) on 16 vCPUs (AMD EPYC), summing to 5.7 min.", "r²SCAN relaxation, 3 runs (spin-polarised): from 6.5 min (12 atoms, 576 k-points, 4 steps) to 14 min (24 atoms, 162 k-points, 7 steps) on 4 vCPUs (Intel Xeon), summing to 30 min.", "r²SCAN single point, 13 runs (spin-polarised): from 13 s (12 atoms, 400 k-points, light settings) to 2.3 min (24 atoms, 200 k-points, light settings) on 16 vCPUs (AMD EPYC), summing to 15 min.", "r²SCAN single point, 3 runs (12 atoms, 243 k-points, spin-polarised, light settings): 29 to 38 s each on 4 vCPUs (AMD EPYC), summing to 1.7 min.", "r²SCAN relaxation, 5 runs (spin-polarised): from 15 s (24 atoms, 162 k-points, 2 steps) to 2.2 min (48 atoms, 72 k-points, 10 steps) on 16 vCPUs, summing to 5.9 min.", "r²SCAN relaxation, 4 runs (spin-polarised): from 66 s (12 atoms, 243 k-points, 6 steps) to 6.7 min (24 atoms, 162 k-points, 11 steps) on 4 vCPUs (Intel Xeon), summing to 18 min.", "r²SCAN search for the lowest filling of the orbitals, 14 runs (spin-polarised): from 41 s (12 atoms, 400 k-points, light settings) to 3.5 min (24 atoms, 200 k-points, light settings) on 4 vCPUs (Intel Xeon), summing to 28 min.", "r²SCAN single point with band energies (12 atoms, 576 k-points, bands at 418 k-points, spin-polarised): 2.3 min on 4 vCPUs (Intel Xeon).", "Together these used 15 vCPU-hours."]}}